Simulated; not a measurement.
{"subject": "A step of wet etching: the Si–Si bond of SiH(OSiH₃)₂–SiH₃, attacked in water by F⁻ with NH₄⁺, with 3 further water molecules", "context": "The cluster is a free molecule that stands for one site of silicon's native oxide, with no lattice to hold it. The etchant is met in ammonium fluoride. Clusters and etchants are crossed systematically, so this needn't be a workable etch, and one step's rate isn't a film's etch rate.", "cluster_smiles": "[SiH3]O[SiH:1](O[SiH3])[SiH3:2]", "etchant_smiles": "[F-:3].[NH4+]", "numbered_atoms": "1 is the centre, 2 leaves it, and 3 or an atom like it attacks. Protons on N, O, S and halogens are free to move, so the names are of the starting forms.", "total_charge": 0, "method": {"search": "A learned potential (OrbMol-v2), with a correction for the solvent that we fitted to DFT, searched at random for the complexes, intermediates and saddles, with protons passing directly or by way of the other molecules. It kept only paths on which the named etchant breaks the named bond, though a water may bind the centre too, and which leave the cluster's other bonds whole. So an attack by another of the molecules, on another bond or on a capping group may be faster. Most of that search ran on a quicker network that we taught to copy the potential, which then refined the lowest. All structures are closed shells, so no path by way of radicals, or of the solid's own electrons and holes, was searched.", "structures_and_vibrations": "B3LYP-D4 in PySCF, in a C-PCM continuum of water with SMD's radii (but at least 2 Å for metals), then converged the lowest candidates, followed each saddle downhill to both its ends by relaxations in short steps, and gave the vibrations, by differences of its forces. Its basis is def2-SVP on H to F, and def2-TZVP on heavier atoms without the main groups' f functions, with diffuse functions on N, chalcogens and halogens. Every structure, vibration and energy here is from DFT or beyond. ", "energies": "Final energies are single points by PySCF, in the def2-TZVPD basis with density fitting, in SMD's continuum of water at 25 °C, with SMD18's radii for Br and I and at least 2 Å for each metal. Elements past Kr have def2's scalar-relativistic core potentials, and there is no other relativity, no spin–orbit coupling and no counterpoise correction. The second continuum is C-PCM, with 1.2 times the van der Waals radii (1.32 Å for H, and at least 2.4 Å for metals) and no surface tensions. The values in a vacuum are on the same structures. There most ions with two or more negative charges don't bind their last electrons, which only the basis holds in. CCSD(T) is a composite estimate of its basis limit in a vacuum, with ωB97M-V's solvation energy added: Hartree–Fock in quadruple zeta, MP2's correlation extrapolated from triple and quadruple zeta (both by PySCF), and Psi4's DLPNO-CCSD(T) less its local MP2 in triple zeta, with its normal cut-offs, but for a tight one on pairs and looser ones on triples. The bases are jun-cc-pV(n+d)Z for H, B to F and Al to Cl, cc-pwCVnZ for the d block, and aug-cc-pwCVnZ less its highest diffuse shell for the heavier p block, with core potentials from Cu on. The d block's outer cores and the heavier p block's d shells are correlated, and other cores are frozen. On 14 small reactions of ours, the local approximation was 0.014 eV (0.6% of their mean size) from canonical CCSD(T) on average, and at most 0.04 eV (3%), and bound every complex a little too weakly.", "charges_and_bond_orders": "Charges, Wiberg's bond orders (both in intrinsic atomic orbitals) and frontier levels are ωB97M-V's in SMD. Atoms are numbered by their lines in that point's own structure, and angles are in degrees.", "free_energies": "A free energy adds to each method's energy the zero-point and thermal terms of a rigid rotor and harmonic oscillator, with Grimme's free-rotor entropy for soft modes, at 1 mol/L. Each state is the lowest arrangement that was found for it, with no symmetry number or entropy of conformers, so values are for one bond. Changes of conformer and of hydrogen bonds, the moves of protons away from an intermediate's centre or within the reactants' and products' complexes, and a metal's uptake of water are all taken to be fast.", "barriers_and_rates": "The barrier is the largest rise in free energy along the path, from the separate reactants, their complex, or any intermediate that is reached before that rise's top. B3LYP-D4, with estimated thermal terms, judges which minima off the path are so reached. But where such a minimum seemed deep enough to raise the barrier, and its way in lay within about 30 kJ/mol of that top, ωB97M-V at 25 °C settles it for all methods. Every method's barrier is along the path that is lowest by ωB97M-V, which needn't be its own lowest. Rates are Eyring's, with no tunnelling or recrossing. The continuum is that of pure water at 25 °C at every temperature, which is a rough stand-in for a hot or concentrated bath, and its own entropy is counted in the energy. Bringing molecules together costs a gas's entropy here, so a barrier from the separate reactants probably grows too fast with temperature, by roughly 15 kJ/mol in 100 K, and these rates give no reliable activation energy."}, "known_errors": "These calculations missed their check against measurements, in every method. On 31 measured rates of molecules in water, ωB97M-V's barriers are 13 kJ/mol (17%) off on average, which is over a hundredfold in rate. It orders 49 of 53 clearly different pairs of molecules' rates rightly, but its differences are about as far off as the measured ones are large. Against 19 etch rates of Si, Ge and their compounds, each taken as one site's barrier, it's 27 kJ/mol (30%) off, and orders only 16 of 21 clear pairs rightly, so it doesn't predict selectivities. Its 22 activation energies are 30 kJ/mol (51%) too low on average. No molecule tested an oxidation, fluoride's attack on Si, or any bond of Si or Ge but Si–O, and nothing tested HfO₂, ZrO₂, a low-k film or any III–V compound but AlN. For Si–Si and Si–H bonds, ωB97M-V's barriers are 4 kJ/mol (5%) off on average against five etch rates of silicon, in baths with no oxidant. In our own tests, three new searches in place of the one, with an earlier and less thorough way of following them up, moved 102 barriers by 4 kJ/mol (6%) on average, 13 of them by over 10, and by at most 26. Converging and vibrating the structures again in a triple-zeta basis on every atom moved 21 smaller cases' barriers by 1.2 kJ/mol (1.4%) on average, and by at most 4. The forces leave out the grid's response. Adding it, on a finer grid, moved 34 structures' free energies by 0.3 kJ/mol on average (0.4% of a typical barrier), and by at most 3.", "separate_reactants": {"about": "The zero of every level is the cluster alone at 1 mol/L, and the etchant together with its waters at 1 mol/L, each in the continuum. That leaves out the coming together of F⁻ and NH₄⁺ from a dilute bath, whose free energy is −6 kJ/mol by ωB97M-V at 1 mol/L, from three waters round each. The etchant's waters are arranged as in a further search, for forms with fewer hydrogen bonds, whose softer vibrations lower the free energy. ", "cluster": {"centre": "Si3", "centre's_charge": 1.24, "centre's_neighbours": [{"atoms": "Si3–Si4", "group": "SiH₃, which leaves", "length_ang": 2.351, "bond_order": 0.93, "charge": 0.31}, {"atoms": "Si3–O2", "group": "O(Si)", "length_ang": 1.641, "bond_order": 0.73, "charge": -1.01, "hydrogen_bonds_accepted": 0, "angle_from_the_leaving_atom": 110}, {"atoms": "Si3–O5", "group": "O(Si)", "length_ang": 1.641, "bond_order": 0.73, "charge": -1.01, "hydrogen_bonds_accepted": 0, "angle_from_the_leaving_atom": 110}, {"atoms": "Si3–H10", "group": "H", "length_ang": 1.479, "bond_order": 0.88, "charge": -0.18, "angle_from_the_leaving_atom": 114}], "highest_filled_eV": -9.711, "lowest_empty_eV": 0.897}, "etchant_with_its_waters": {"molecules": "F⁻ + NH₄⁺ + 3 H₂O", "highest_filled_eV": -11.274, "imaginary_modes_counted_as_real_per_cm": ["50i", "33i", "23i", "15i"]}}, "mechanism": "associative: the centre takes a new group, and the bond breaks afterwards", "lowest_path_found": [{"point": "the reactants' complex", "molecules": "Si₄H₁₀O₂ + F⁻ + NH₄⁺ + 3 H₂O", "free_energy_at_25_C_kJ_per_mol": {"ωB97M-V": 35.4, "PBE0-D3(BJ)": 37.1, "r²SCAN-D4": 32.9, "LC-ωPBE-D3(BJ)": 38.6, "ωB97M-V in C-PCM": 39.2}, "energy_without_thermal_terms_by_ωB97M-V_kJ_per_mol": -44.4, "centre": "Si3", "centre's_charge": 1.23, "centre's_neighbours": [{"atoms": "Si3–Si6", "group": "SiH₃, which leaves", "length_ang": 2.348, "bond_order": 0.93, "charge": 0.33}, {"atoms": "Si3–O2", "group": "O(Si)", "length_ang": 1.639, "bond_order": 0.74, "charge": -1.0, "hydrogen_bonds_accepted": 0, "angle_from_the_leaving_atom": 113}, {"atoms": "Si3–O4", "group": "O(Si)", "length_ang": 1.645, "bond_order": 0.71, "charge": -1.01, "hydrogen_bonds_accepted": 0, "angle_from_the_leaving_atom": 112}, {"atoms": "Si3–H15", "group": "H", "length_ang": 1.488, "bond_order": 0.86, "charge": -0.2, "angle_from_the_leaving_atom": 111}], "imaginary_modes_counted_as_real_per_cm": ["19i"]}, {"point": "saddle 1", "what": "Between the two ends of its descents, Si3–F7 forms.", "unstable_mode_per_cm": "67i", "that_mode_mostly_changes": ["Si3–F7"], "free_energy_at_25_C_kJ_per_mol": {"ωB97M-V": 48.9, "PBE0-D3(BJ)": 52.8, "r²SCAN-D4": 49.1, "LC-ωPBE-D3(BJ)": 56.6, "ωB97M-V in C-PCM": 44.0}, "energy_without_thermal_terms_by_ωB97M-V_kJ_per_mol": -33.6, "centre": "Si3", "centre's_charge": 1.19, "centre's_neighbours": [{"atoms": "Si3–Si6", "group": "SiH₃, which leaves", "length_ang": 2.334, "bond_order": 0.94, "charge": 0.35}, {"atoms": "Si3–O2", "group": "O(Si)", "length_ang": 1.703, "bond_order": 0.63, "charge": -1.03, "hydrogen_bonds_accepted": 0, "angle_from_the_leaving_atom": 101}, {"atoms": "Si3–O4", "group": "O(Si)", "length_ang": 1.674, "bond_order": 0.68, "charge": -1.0, "hydrogen_bonds_accepted": 1, "angle_from_the_leaving_atom": 117}, {"atoms": "Si3–F7", "group": "F", "length_ang": 2.207, "bond_order": 0.2, "charge": -0.65, "hydrogen_bonds_accepted": 2, "angle_from_the_leaving_atom": 75}, {"atoms": "Si3–H15", "group": "H", "length_ang": 1.474, "bond_order": 0.88, "charge": -0.19, "angle_from_the_leaving_atom": 123}]}, {"point": "intermediate 1", "what": "an adduct", "molecules": "Si₄H₁₀O₂F⁻ + NH₄⁺ + 3 H₂O", "free_energy_at_25_C_kJ_per_mol": {"ωB97M-V": 37.7, "PBE0-D3(BJ)": 40.0, "r²SCAN-D4": 37.6, "LC-ωPBE-D3(BJ)": 44.1, "ωB97M-V in C-PCM": 33.4}, "energy_without_thermal_terms_by_ωB97M-V_kJ_per_mol": -53.4, "centre": "Si3", "centre's_charge": 1.24, "centre's_neighbours": [{"atoms": "Si3–Si6", "group": "SiH₃, which leaves", "length_ang": 2.355, "bond_order": 0.92, "charge": 0.3}, {"atoms": "Si3–O2", "group": "O(Si)", "length_ang": 1.694, "bond_order": 0.66, "charge": -0.99, "hydrogen_bonds_accepted": 1, "angle_from_the_leaving_atom": 121}, {"atoms": "Si3–O4", "group": "O(Si)", "length_ang": 1.817, "bond_order": 0.48, "charge": -1.02, "hydrogen_bonds_accepted": 1, "angle_from_the_leaving_atom": 92}, {"atoms": "Si3–F7", "group": "F", "length_ang": 1.797, "bond_order": 0.41, "charge": -0.64, "hydrogen_bonds_accepted": 1, "angle_from_the_leaving_atom": 88}, {"atoms": "Si3–H15", "group": "H", "length_ang": 1.489, "bond_order": 0.85, "charge": -0.21, "angle_from_the_leaving_atom": 122}]}, {"point": "saddle 2", "what": "Between the two ends of its descents, Si3–Si6 breaks.", "unstable_mode_per_cm": "110i", "that_mode_mostly_changes": ["Si3–Si6"], "free_energy_at_25_C_kJ_per_mol": {"ωB97M-V": 67.5, "PBE0-D3(BJ)": 71.5, "r²SCAN-D4": 70.6, "LC-ωPBE-D3(BJ)": 85.1, "ωB97M-V in C-PCM": 63.7}, "energy_without_thermal_terms_by_ωB97M-V_kJ_per_mol": -14.5, "centre": "Si3", "centre's_charge": 1.59, "centre's_neighbours": [{"atoms": "Si3–Si6", "group": "SiH₃, which leaves", "length_ang": 2.954, "bond_order": 0.35, "charge": -0.19}, {"atoms": "Si3–O2", "group": "O(Si)", "length_ang": 1.655, "bond_order": 0.69, "charge": -1.0, "hydrogen_bonds_accepted": 1, "angle_from_the_leaving_atom": 89}, {"atoms": "Si3–O4", "group": "O(Si)", "length_ang": 1.634, "bond_order": 0.72, "charge": -1.01, "hydrogen_bonds_accepted": 0, "angle_from_the_leaving_atom": 88}, {"atoms": "Si3–F7", "group": "F", "length_ang": 1.663, "bond_order": 0.54, "charge": -0.63, "hydrogen_bonds_accepted": 0, "angle_from_the_leaving_atom": 170}, {"atoms": "Si3–H15", "group": "H", "length_ang": 1.469, "bond_order": 0.83, "charge": -0.2, "angle_from_the_leaving_atom": 72}]}, {"point": "intermediate 2", "what": "an intermediate with the bond broken and a new group on the centre", "molecules": "Si₃H₇O₂F + SiH₃⁻ + NH₄⁺ + 3 H₂O", "free_energy_at_25_C_kJ_per_mol": {"ωB97M-V": 47.6, "PBE0-D3(BJ)": 57.6, "r²SCAN-D4": 53.4, "LC-ωPBE-D3(BJ)": 72.2, "ωB97M-V in C-PCM": 43.0}, "energy_without_thermal_terms_by_ωB97M-V_kJ_per_mol": -27.6, "centre": "Si3", "centre's_charge": 1.73, "centre's_neighbours": [{"atoms": "Si3–Si6", "group": "SiH₃, which leaves", "length_ang": 3.805, "bond_order": 0, "charge": -0.28}, {"atoms": "Si3–O2", "group": "O(Si)", "length_ang": 1.617, "bond_order": 0.75, "charge": -1.01, "hydrogen_bonds_accepted": 0, "angle_from_the_leaving_atom": 76}, {"atoms": "Si3–O4", "group": "O(Si)", "length_ang": 1.613, "bond_order": 0.76, "charge": -1.01, "hydrogen_bonds_accepted": 0, "angle_from_the_leaving_atom": 91}, {"atoms": "Si3–F7", "group": "F", "length_ang": 1.618, "bond_order": 0.62, "charge": -0.59, "hydrogen_bonds_accepted": 0, "angle_from_the_leaving_atom": 161}, {"atoms": "Si3–H15", "group": "H", "length_ang": 1.46, "bond_order": 0.84, "charge": -0.2, "angle_from_the_leaving_atom": 57}]}, {"point": "saddle 3", "what": "Between the two ends of its descents, H24 moves from N8 to O11 and H31 moves from O11 to Si6.", "unstable_mode_per_cm": "1244i", "that_mode_mostly_changes": ["O11–H31", "Si6–H31"], "free_energy_at_25_C_kJ_per_mol": {"ωB97M-V": 64.2, "PBE0-D3(BJ)": 66.6, "r²SCAN-D4": 53.2, "LC-ωPBE-D3(BJ)": 82.4, "ωB97M-V in C-PCM": 57.6}, "energy_without_thermal_terms_by_ωB97M-V_kJ_per_mol": 2.7, "centre": "Si3", "centre's_charge": 1.74, "centre's_neighbours": [{"atoms": "Si3–Si6", "group": "SiH₃, which leaves", "length_ang": 3.826, "bond_order": 0, "charge": 0.04}, {"atoms": "Si3–O2", "group": "O(Si)", "length_ang": 1.609, "bond_order": 0.76, "charge": -1.01, "hydrogen_bonds_accepted": 0, "angle_from_the_leaving_atom": 75}, {"atoms": "Si3–O4", "group": "O(Si)", "length_ang": 1.611, "bond_order": 0.77, "charge": -1.01, "hydrogen_bonds_accepted": 0, "angle_from_the_leaving_atom": 92}, {"atoms": "Si3–F7", "group": "F", "length_ang": 1.62, "bond_order": 0.61, "charge": -0.58, "hydrogen_bonds_accepted": 0, "angle_from_the_leaving_atom": 160}, {"atoms": "Si3–H15", "group": "H", "length_ang": 1.461, "bond_order": 0.84, "charge": -0.21, "angle_from_the_leaving_atom": 57}], "other_changing_bonds": [{"atoms": "Si6–H31", "length_ang": 1.816, "bond_order": 0.6}, {"atoms": "N8–H24", "length_ang": 1.075, "bond_order": 0.71}, {"atoms": "O11–H31", "length_ang": 1.288, "bond_order": 0.36}]}, {"point": "the products' complex", "molecules": "Si₃H₈O₃F⁻ + SiH₄ + NH₄⁺ + 2 H₂O", "free_energy_at_25_C_kJ_per_mol": {"ωB97M-V": -83.3, "PBE0-D3(BJ)": -60.4, "r²SCAN-D4": -75.7, "LC-ωPBE-D3(BJ)": -66.3, "ωB97M-V in C-PCM": -89.3}, "energy_without_thermal_terms_by_ωB97M-V_kJ_per_mol": -162.9, "centre": "Si3", "centre's_charge": 1.67, "centre's_neighbours": [{"atoms": "Si3–Si6", "group": "SiH₄, which leaves", "length_ang": 4.266, "bond_order": 0, "charge": 0.57}, {"atoms": "Si3–O2", "group": "O(Si)", "length_ang": 1.674, "bond_order": 0.67, "charge": -1.01, "hydrogen_bonds_accepted": 0}, {"atoms": "Si3–O4", "group": "O(Si)", "length_ang": 1.796, "bond_order": 0.49, "charge": -1.02, "hydrogen_bonds_accepted": 1}, {"atoms": "Si3–F7", "group": "F", "length_ang": 1.738, "bond_order": 0.47, "charge": -0.67, "hydrogen_bonds_accepted": 0}, {"atoms": "Si3–O9", "group": "OH", "length_ang": 1.692, "bond_order": 0.67, "charge": -0.88, "hydrogen_bonds_accepted": 1}, {"atoms": "Si3–H15", "group": "H", "length_ang": 1.487, "bond_order": 0.8, "charge": -0.25}], "imaginary_modes_counted_as_real_per_cm": ["52i"]}], "barrier": {"at_25_C_kJ_per_mol": {"ωB97M-V": 67.5, "PBE0-D3(BJ)": 71.5, "r²SCAN-D4": 70.6, "LC-ωPBE-D3(BJ)": 85.1, "ωB97M-V in C-PCM": 63.7}, "range_over_the_methods_kJ_per_mol": 21.4, "that_range_as_percent_of_ωB97M-V's_barrier": 32, "by_ωB97M-V_it_runs": "from the separate reactants to saddle 2", "its_parts_by_ωB97M-V_kJ_per_mol": {"energy_in_a_vacuum": -83.2, "the_continuum": 68.7, "zero_point_energy": 12.8, "thermal_enthalpy": -6.0, "minus_T_times_entropy": 75.2}, "the_same_rise_by_the_structures'_B3LYP-D4_kJ_per_mol": 96.7}, "rates": [{"celsius": 25, "barrier_by_ωB97M-V_kJ_per_mol": 67.5, "log10_of_the_rate_per_second_with_1_mol_per_L_of_etchant_with_its_parts_together": {"ωB97M-V": 1.0, "PBE0-D3(BJ)": 0.3, "r²SCAN-D4": 0.4, "LC-ωPBE-D3(BJ)": -2.1, "ωB97M-V in C-PCM": 1.6}}, {"celsius": 80, "barrier_by_ωB97M-V_kJ_per_mol": 79.8, "log10_of_the_rate_per_second_with_1_mol_per_L_of_etchant_with_its_parts_together": {"ωB97M-V": 1.1, "PBE0-D3(BJ)": 0.5, "r²SCAN-D4": 0.6, "LC-ωPBE-D3(BJ)": -1.5, "ωB97M-V in C-PCM": 1.6}}], "net_reaction": {"about": "That bond's reaction with the neutral reagent, between separate molecules in the continuum with no explicit water, each at 1 mol/L but for water, which is pure. Against eight measured equilibria, ωB97M-V's net reactions are 28 kJ/mol (109%) too favourable for the four in which HF replaces a borate's OH, and 6 (47%) off on average for the rest. Against the NBS tables (Wagman et al., J. Phys. Chem. Ref. Data 11, Suppl. 2, 1982), ωB97M-V in SMD hydrates a lone HF 14 kJ/mol (43%) too weakly, and a water 4 kJ/mol (16%) too strongly, which by itself makes the side with HF too high.", "smiles": "F + [SiH3]O[SiH]([SiH3])O[SiH3] >> F[SiH](O[SiH3])O[SiH3] + [SiH4]", "free_energy_at_25_C_kJ_per_mol": {"ωB97M-V": -167.2, "PBE0-D3(BJ)": -143.8, "r²SCAN-D4": -162.8, "LC-ωPBE-D3(BJ)": -150.2, "CCSD(T)": -162.9, "ωB97M-V in C-PCM": -168.5}, "energy_without_thermal_terms_by_ωB97M-V_kJ_per_mol": -161.9}, "starts_in_the_search": 8998, "series": ["SiH–SiH₃, with SiH₃ or OSiH₃ on the centre, in which what changes is the number of OSiH₃ groups on the centre", "SiH(OSiH₃)₂–SiH₃ with each etchant"], "structures_ang": {"the separate cluster": ["Si -0.130 -2.521 0.706", "O -0.187 -1.541 -0.617", "Si -0.222 -0.019 -1.230", "Si -2.047 1.151 -0.322", "O 1.175 0.759 -0.861", "Si 2.127 1.476 0.278", "H 1.213 -2.439 1.330", "H -1.158 -2.097 1.688", "H -0.397 -3.907 0.261", "H -0.267 -0.149 -2.703", "H -3.322 0.463 -0.657", "H -2.097 2.537 -0.858", "H -1.918 1.218 1.158", "H 3.106 2.340 -0.419", "H 1.288 2.294 1.187", "H 2.836 0.436 1.060"], "the reactants' complex": ["Si -0.602 3.012 -0.995", "O -1.411 1.605 -1.271", "Si -2.027 0.230 -0.626", "O -1.087 -1.037 -1.091", "Si -0.985 -2.663 -1.315", "Si -2.259 0.332 1.708", "F 0.538 0.723 0.824", "N 1.803 0.078 -1.381", "O 2.785 -2.381 -0.346", "O 1.370 2.551 2.479", "O 1.248 -1.602 1.767", "H -1.171 4.027 -1.915", "H 0.838 2.853 -1.302", "H -0.782 3.471 0.400", "H -3.345 0.035 -1.288", "H -2.208 -3.161 -1.992", "H 0.200 -2.936 -2.158", "H -0.837 -3.347 -0.008", "H -1.512 -0.758 2.384", "H -3.701 0.140 2.048", "H -1.857 1.645 2.270", "H 1.148 0.006 -2.165", "H 1.287 0.401 -0.510", "H 2.217 -0.859 -1.179", "H 2.546 0.739 -1.624", "H 2.441 -3.192 -0.749", "H 2.214 -2.221 0.449", "H 0.746 3.286 2.394", "H 1.035 1.866 1.839", "H 0.446 -2.126 1.909", "H 0.924 -0.716 1.444"], "saddle 1": ["Si -3.481 1.489 0.178", "O -1.940 2.002 -0.034", "Si -0.411 1.268 -0.176", "O -0.847 -0.178 -0.898", "Si -1.093 -0.737 -2.427", "Si 0.708 2.816 -1.517", "F 1.656 0.509 -0.328", "N -0.091 -2.331 0.987", "O 2.157 -2.017 -0.677", "O 0.840 -1.072 3.317", "O 2.680 0.510 2.068", "H -3.589 0.575 1.348", "H -4.344 2.673 0.411", "H -3.974 0.765 -1.023", "H -0.092 1.053 1.247", "H 0.196 -1.112 -3.059", "H -1.962 -1.933 -2.334", "H -1.750 0.304 -3.255", "H 1.860 3.427 -0.802", "H -0.167 3.939 -1.966", "H 1.223 2.155 -2.747", "H 0.207 -1.918 1.905", "H -0.524 -3.248 1.132", "H 0.746 -2.409 0.365", "H -0.754 -1.696 0.522", "H 2.025 -2.257 -1.606", "H 1.988 -1.035 -0.632", "H 1.558 -0.509 2.924", "H 1.290 -1.662 3.940", "H 3.557 0.103 2.002", "H 2.328 0.528 1.136"], "intermediate 1": ["Si 2.164 1.588 -0.275", "O 0.886 1.100 0.653", "Si -0.785 1.211 0.391", "O -0.558 1.068 -1.406", "Si -1.105 2.028 -2.617", "Si -2.155 -0.703 0.459", "F -1.043 1.366 2.163", "N 0.524 -1.395 -2.134", "O 1.492 -1.091 2.274", "O 0.965 -2.813 0.235", "O -0.491 -0.411 4.128", "H 3.331 1.688 0.633", "H 1.902 2.912 -0.889", "H 2.480 0.607 -1.340", "H -1.338 2.586 0.249", "H -2.591 2.100 -2.629", "H -0.582 3.415 -2.496", "H -0.647 1.450 -3.906", "H -1.974 -1.536 1.680", "H -3.578 -0.247 0.465", "H -2.011 -1.602 -0.719", "H 0.114 -0.458 -1.898", "H 1.385 -1.267 -2.675", "H 0.739 -1.925 -1.251", "H -0.146 -1.929 -2.695", "H 1.329 -0.271 1.758", "H 0.830 -1.031 2.999", "H 1.153 -2.231 1.017", "H 1.711 -3.430 0.192", "H -0.766 0.249 3.452", "H -1.235 -1.030 4.185"], "saddle 2": ["Si -2.161 0.837 1.372", "O -0.506 0.938 1.228", "Si 0.762 0.079 1.857", "O 1.866 -0.467 0.783", "Si 2.613 -1.814 0.198", "Si -0.755 -2.419 1.425", "F 1.629 1.394 2.389", "N -0.425 -0.640 -1.726", "O 1.781 1.056 -2.219", "O -1.893 1.720 -2.267", "O 0.193 2.783 -0.766", "H -2.529 0.425 2.745", "H -2.724 -0.110 0.386", "H -2.671 2.200 1.097", "H 0.605 -0.582 3.160", "H 3.066 -2.682 1.309", "H 3.781 -1.350 -0.586", "H 1.696 -2.572 -0.687", "H -1.434 -3.267 0.361", "H 0.219 -3.444 1.977", "H -1.817 -2.473 2.507", "H 0.498 -0.174 -1.879", "H -0.542 -1.412 -2.389", "H -0.490 -1.010 -0.760", "H -1.156 0.086 -1.891", "H 1.362 1.777 -1.693", "H 2.657 0.931 -1.825", "H -2.761 1.953 -1.905", "H -1.246 2.267 -1.767", "H 0.018 2.276 0.056", "H 0.362 3.696 -0.488"], "intermediate 2": ["Si -2.153 0.219 0.428", "O -0.802 -0.694 0.132", "Si 0.431 -1.497 0.805", "O 0.139 -1.890 2.342", "Si 0.082 -1.561 3.959", "Si 1.047 2.128 1.783", "F 0.516 -2.897 -0.002", "N -0.712 -1.261 -2.960", "O 1.965 -0.645 -2.434", "O -1.128 1.501 -2.851", "O 1.242 1.840 -1.508", "H -2.641 -0.049 1.800", "H -3.177 -0.188 -0.562", "H -1.840 1.654 0.266", "H 1.718 -0.833 0.621", "H -1.089 -0.707 4.258", "H 1.330 -0.889 4.384", "H -0.053 -2.860 4.659", "H 0.178 1.011 2.363", "H 2.220 1.941 2.745", "H 0.372 3.272 2.539", "H 0.312 -1.225 -2.745", "H -0.863 -1.658 -3.893", "H -1.201 -1.832 -2.265", "H -1.062 -0.274 -2.928", "H 1.798 0.248 -2.043", "H 2.550 -1.097 -1.809", "H -1.857 1.977 -2.427", "H -0.321 1.720 -2.323", "H 1.207 1.973 -0.500", "H 1.791 2.571 -1.834"], "saddle 3": ["Si 1.742 -1.218 1.661", "O 1.387 -0.019 0.582", "Si 0.815 1.433 0.190", "O 0.872 2.479 1.413", "Si 0.495 3.030 2.924", "Si -2.146 -0.413 1.759", "F 1.821 2.009 -0.942", "N -1.299 0.075 -2.955", "O 1.540 -0.134 -3.177", "O 1.090 -2.359 -1.647", "O -1.422 -1.725 -0.959", "H 0.634 -2.195 1.707", "H 2.988 -1.878 1.215", "H 1.941 -0.621 3.002", "H -0.507 1.375 -0.429", "H 0.852 2.006 3.932", "H 1.282 4.263 3.152", "H -0.953 3.333 2.994", "H -1.014 0.361 2.402", "H -3.246 0.626 1.769", "H -2.565 -1.310 2.901", "H -1.656 0.991 -2.665", "H -1.792 -0.220 -3.804", "H -1.442 -0.644 -2.169", "H -0.275 0.140 -3.146", "H 1.991 0.534 -2.638", "H 1.486 -0.942 -2.605", "H 1.051 -3.156 -2.197", "H 0.143 -2.189 -1.366", "H -2.072 -2.436 -1.077", "H -1.739 -1.196 0.172"], "the products' complex": ["Si 1.616 -0.780 -2.373", "O 1.877 0.474 -1.344", "Si 0.876 1.540 -0.529", "O -0.600 0.662 -1.056", "Si -1.861 1.182 -1.961", "Si 3.340 -1.460 1.238", "F 2.259 2.430 0.034", "N -1.106 -1.626 0.403", "O 0.463 1.161 1.068", "O -2.058 1.704 1.966", "O -3.180 -0.765 2.097", "H 0.781 -0.384 -3.534", "H 0.978 -1.935 -1.694", "H 2.943 -1.212 -2.876", "H 0.407 2.775 -1.211", "H -1.440 1.554 -3.338", "H -2.529 2.364 -1.355", "H -2.843 0.071 -2.046", "H 1.903 -1.821 1.219", "H 4.044 -2.333 2.212", "H 3.922 -1.671 -0.109", "H -0.881 -0.774 -0.171", "H -0.286 -1.884 0.962", "H -1.953 2.155 2.817", "H -1.347 -2.409 -0.213", "H -1.136 1.521 1.654", "H 1.119 1.475 1.708", "H -1.912 -1.408 1.036", "H 3.501 -0.045 1.645", "H -4.045 -0.734 1.660", "H -2.852 0.172 2.093"]}, "run_times": ["search by a learned potential (OrbMol-v2) plus a model of solvation (31 atoms): 998 s on 32 vCPUs (AMD EPYC).", "convergence of saddles, with the descents to their ends, by B3LYP-D4 in C-PCM water, in PySCF, 3 runs (31 atoms): 768 to 1,154 s each on 16 vCPUs (AMD EPYC, Intel Xeon).", "relaxation of the lowest candidates by B3LYP-D4 in C-PCM water, in PySCF, 4 runs (31 atoms): 444 to 696 s each on 16 vCPUs (AMD EPYC, Intel Xeon).", "vibrations by B3LYP-D4 in C-PCM water, in PySCF, 7 runs (31 atoms): 628 to 854 s each on 32 vCPUs (AMD EPYC, Intel Xeon).", "search by a learned potential (OrbMol-v2) plus a model of solvation, 3 runs (13 to 16 atoms): 126 to 397 s each on 16 vCPUs (AMD EPYC).", "relaxation of the lowest candidates by B3LYP-D4 in C-PCM water, in PySCF, 5 runs (2 to 16 atoms): 12 to 241 s each on 4 vCPUs (AMD EPYC).", "vibrations by B3LYP-D4 in C-PCM water, in PySCF, 2 runs (13 to 16 atoms): 113 to 169 s each on 16 vCPUs (AMD EPYC, Intel Xeon).", "vibrations by B3LYP-D4 in C-PCM water, in PySCF, 3 runs (2 to 15 atoms): 7 to 250 s each on 4 vCPUs (AMD EPYC).", "search by a learned potential (OrbMol-v2) plus a model of solvation, 2 runs (2 to 5 atoms): 11 to 16 s each on 4 vCPUs (AMD EPYC).", "def2-TZVPD single points in PySCF, in four functionals in SMD water, and in ωB97M-V also in C-PCM and a vacuum, 7 runs (31 atoms): 586 to 746 s each on 8 vCPUs (AMD EPYC, Intel Xeon).", "def2-TZVPD single points in PySCF, in four functionals in SMD water, and in ωB97M-V also in C-PCM and a vacuum, 5 runs (2 to 16 atoms): 11 to 184 s each on 4 vCPUs (AMD EPYC)."]}